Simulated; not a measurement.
{"material": "amorphous Zr₅₄Hf₄₆ oxynitride with 42% N", "family": "amorphous high-κ oxides", "design": {"base": "Hf", "second": "Zr", "second_percent": 54, "third": null, "third_percent": 0, "fourth": null, "fourth_percent": 0, "nitrogen": 42}, "nominal_atomic_percent": {"Hf": 17.34, "N": 26.17, "O": 36.14, "Zr": 20.36}, "method": "One cell of this glass, which learned potentials quenched from the melt and DFT then relaxed. One cell's values scatter about the glass's. Springs kept the hot anions from pairing. So fast a quench leaves more disorder than a real glass has, and the composition may really crystallise or unmix. VASP then calculated the cells in r²SCAN+rVV10 at one k-point, without spin. A cell counts as relaxed if no force is over 0.15 eV/Å. A learned potential proposes how the ions follow a strain or a field, and directions in which it slides are pinned. That can leave one cell's modulus a fifth too high. The moduli are Voigt's averages, an upper bound. Neighbours are counted within 1.32 times the cation's usual distance to its three nearest anions, and their means are over the cations. The mean bond length averages each kind of bond's median. The formation energy is from the elements' crystals and molecules, whose runs had their own cutoff and k-meshes, with no correction. The electrons' responses are plain r²SCAN's. The spectrum is of independent electrons on a finer mesh, with the empty bands raised by HSE06's shift. Tauc's line is fitted where α is 30,000 to 200,000 per cm, and no gap is given where it ends well below the cells' lowest transitions. The index is at 633 nm, from ε∞ in a finite field, with that spectrum's dispersion.", "check_against_measurements": {"summary": "Against measurements on dense films and bulk glasses of oxides and oxynitrides, this method's mean error, and its root-mean-square error in a change, were: density 1% low and 5% (45 cases); Young's modulus 18% low and 21% (29 cases); index 1% high and 3% (34 cases); dielectric constant κ 3% low and 37% (76 cases); Tauc gap 13% low and 23% (31 cases, and 1 with no value). Over amorphous materials of all sorts, they were 1% high and 2% for 50 bond lengths, and 1% high and 13% for 53 coordination numbers. No formation energy or thermal conductivity was compared.", "properties": {"density": {"bar": "met", "least_change_taken_as_resolved": "12%"}, "Young's modulus": {"bar": "missed, with an error in a change of 21% (23% among films), against a bar of 11% and 64% for predicting no change", "least_change_taken_as_resolved": "26%"}, "refractive index": {"bar": "missed, with an error in a change of 4.1% among films, against a bar of 3.5% and 19% for predicting no change", "least_change_taken_as_resolved": "7%"}, "dielectric constant κ": {"bar": "missed, with an error in a change of 37% (45% among films), against a bar of 15% and 90% for predicting no change", "least_change_taken_as_resolved": "57%"}, "Tauc gap": {"bar": "missed, with an error in a change of 23%, against a bar of 9% and 39% for predicting no change", "least_change_taken_as_resolved": "26%"}, "mean bond length": {"bar": "missed, with an error in a change of 2.7% among films, against a bar of 2% and 22% for predicting no change", "least_change_taken_as_resolved": "4%"}, "mean coordination number": {"bar": "missed, with an error in a change of 13% (15% among films), against a bar of 10% and 69% for predicting no change", "least_change_taken_as_resolved": "17%"}}}, "known_limit": "In the comparison with measurements, five of nine films with much La or Zr had a calculated κ of 1.6 to 1.8 times the measured one, though two of LaLuO₃ had a third too little. So a rise in κ that comes from adding either may not be real.", "atoms_in_the_cell": {"Hf": 17, "N": 26, "O": 35, "Zr": 20}, "density_g_per_cm3": 7.593, "youngs_modulus_gpa": 154.065, "mean_coordination": 6.0, "mean_bond_length_angstrom": 2.151, "formation_energy_ev_per_atom": -2.762, "static_dielectric_constant": 26.294, "refractive_index": 2.512, "tauc_gap_ev": 3.083, "bulk_modulus_gpa": 147.154, "shear_modulus_gpa": 58.116, "electronic_dielectric_constant": 5.889, "hse06_gap_between_levels_at_gamma_ev": 2.963, "failures": [], "structure_from_the_learned_potential": {"cubic_cell_side_angstrom": 10.818, "positions_angstrom": {"Hf": [[5.523, 5.352, 1.511], [5.609, 8.358, 3.264], [9.573, 2.017, 6.782], [8.586, 7.682, 9.695], [10.157, 9.122, 1.503], [4.848, 8.274, 10.161], [1.836, 9.036, 3.428], [4.255, 2.868, 3.593], [3.683, 0.154, 8.796], [4.951, 2.555, 7.182], [4.917, 2.717, 10.599], [2.8, 5.447, 9.539], [2.169, 1.162, 4.691], [4.069, 8.77, 6.129], [9.723, 1.667, 0.911], [2.756, 0.301, 1.309], [9.765, 0.742, 4.056]], "N": [[5.826, 9.214, 5.284], [2.162, 7.034, 10.618], [0.474, 2.309, 5.418], [3.573, 2.583, 5.52], [1.322, 9.646, 1.385], [10.749, 7.656, 2.785], [3.535, 9.774, 10.571], [8.335, 1.819, 5.103], [1.849, 5.206, 2.533], [3.977, 4.49, 0.184], [9.248, 3.402, 10.563], [6.413, 4.224, 6.068], [9.168, 4.613, 4.9], [3.042, 10.733, 3.283], [5.524, 1.222, 9.133], [9.487, 7.145, 5.665], [7.382, 5.136, 2.627], [9.18, 10.802, 2.139], [1.291, 4.149, 10.423], [1.009, 8.205, 7.986], [6.139, 10.189, 2.654], [4.762, 9.31, 8.068], [1.477, 5.121, 5.34], [4.579, 4.823, 3.251], [2.126, 2.648, 3.231], [3.592, 7.91, 3.679]], "O": [[2.864, 10.48, 6.278], [7.378, 6.224, 10.385], [9.943, 6.115, 10.7], [6.097, 2.091, 3.69], [6.942, 6.799, 6.967], [5.319, 7.373, 1.284], [8.069, 8.945, 7.964], [1.119, 1.729, 0.939], [8.291, 8.415, 0.937], [10.287, 8.705, 10.306], [8.09, 1.21, 8.087], [1.258, 5.314, 8.017], [9.969, 2.425, 2.839], [7.722, 1.228, 0.197], [9.528, 6.302, 8.213], [3.115, 1.583, 10.38], [7.381, 7.532, 3.936], [5.943, 3.711, 8.698], [4.09, 6.702, 6.102], [3.665, 4.418, 7.667], [10.341, 0.845, 10.035], [4.579, 6.579, 9.067], [0.628, 10.433, 4.518], [6.607, 9.32, 10.094], [8.815, 3.747, 7.917], [5.877, 0.873, 6.472], [4.217, 2.135, 1.626], [10.047, 5.073, 2.266], [6.567, 3.702, 0.484], [1.618, 10.693, 8.728], [3.031, 1.981, 7.95], [1.582, 8.168, 5.426], [0.363, 2.873, 8.05], [8.419, 10.058, 4.794], [10.168, 0.155, 6.847]], "Zr": [[9.075, 6.392, 3.654], [2.366, 3.543, 1.296], [1.486, 8.845, 9.963], [8.372, 5.359, 6.668], [0.557, 6.759, 6.601], [3.061, 5.966, 4.151], [7.338, 10.25, 1.084], [7.88, 8.405, 5.873], [8.426, 4.95, 0.84], [1.176, 1.788, 9.591], [0.432, 3.871, 3.833], [0.732, 6.312, 1.293], [6.654, 0.321, 4.6], [6.628, 10.485, 8.165], [0.96, 9.841, 6.806], [5.294, 5.647, 7.314], [1.934, 3.577, 6.713], [10.422, 4.637, 9.217], [7.624, 2.635, 9.401], [7.38, 3.635, 4.304]]}}, "structure_relaxed_by_dft": {"cubic_cell_side_angstrom": 10.814, "positions_angstrom": {"Hf": [[5.503, 5.366, 1.461], [5.588, 8.336, 3.265], [9.545, 2.024, 6.791], [8.59, 7.68, 9.69], [10.162, 9.144, 1.475], [4.892, 8.283, 10.125], [1.836, 9.033, 3.43], [4.276, 2.889, 3.597], [3.671, 0.149, 8.733], [4.975, 2.558, 7.169], [4.904, 2.697, 10.582], [2.789, 5.448, 9.516], [2.19, 1.169, 4.701], [4.053, 8.762, 6.161], [9.723, 1.674, 0.947], [2.791, 0.283, 1.307], [9.772, 0.715, 4.108]], "N": [[5.793, 9.206, 5.259], [2.104, 6.995, 10.625], [0.488, 2.3, 5.437], [3.597, 2.597, 5.518], [1.342, 9.654, 1.375], [10.756, 7.673, 2.773], [3.54, 9.749, 10.524], [8.325, 1.812, 5.096], [1.818, 5.172, 2.53], [3.973, 4.485, 0.161], [9.247, 3.397, 10.575], [6.417, 4.206, 6.084], [9.153, 4.622, 4.907], [3.064, 10.709, 3.3], [5.518, 1.228, 9.105], [9.494, 7.156, 5.653], [7.369, 5.13, 2.622], [9.161, 10.801, 2.171], [1.297, 4.115, 10.397], [1.088, 8.202, 7.976], [6.105, 10.174, 2.642], [4.799, 9.288, 8.066], [1.473, 5.126, 5.342], [4.575, 4.842, 3.215], [2.139, 2.649, 3.258], [3.567, 7.875, 3.636]], "O": [[2.898, 10.508, 6.374], [7.349, 6.235, 10.373], [9.917, 6.112, 10.695], [6.101, 2.092, 3.661], [6.929, 6.796, 6.958], [5.321, 7.388, 1.263], [8.081, 8.936, 7.951], [1.132, 1.748, 0.964], [8.299, 8.41, 0.935], [10.303, 8.672, 10.294], [8.111, 1.216, 8.12], [1.232, 5.31, 8.004], [9.984, 2.403, 2.873], [7.724, 1.237, 0.209], [9.517, 6.308, 8.203], [3.124, 1.534, 10.359], [7.362, 7.515, 3.937], [5.92, 3.728, 8.703], [4.095, 6.701, 6.087], [3.652, 4.437, 7.631], [10.363, 0.788, 10.106], [4.555, 6.576, 9.072], [0.675, 10.432, 4.548], [6.642, 9.336, 10.08], [8.797, 3.758, 7.926], [5.883, 0.866, 6.462], [4.187, 2.148, 1.625], [10.028, 5.083, 2.27], [6.558, 3.69, 0.479], [1.59, 10.712, 8.715], [3.027, 2.029, 7.961], [1.635, 8.198, 5.45], [0.335, 2.853, 8.062], [8.392, 10.049, 4.786], [10.113, 0.144, 6.751]], "Zr": [[9.066, 6.421, 3.648], [2.374, 3.539, 1.302], [1.507, 8.826, 9.949], [8.353, 5.359, 6.67], [0.575, 6.763, 6.577], [3.06, 5.952, 4.136], [7.335, 10.254, 1.091], [7.865, 8.402, 5.871], [8.399, 4.954, 0.847], [1.174, 1.795, 9.617], [0.431, 3.861, 3.838], [0.712, 6.311, 1.304], [6.633, 0.311, 4.576], [6.656, 10.487, 8.163], [0.955, 9.865, 6.815], [5.284, 5.648, 7.329], [1.92, 3.572, 6.735], [10.405, 4.644, 9.222], [7.615, 2.652, 9.419], [7.387, 3.631, 4.299]]}}, "run_times": ["melt and quench on the learned potential PET-MAD-S 1.6 (with VASP's single points, to correct its pressure), 6 runs (98 to 101 atoms): 4,349 to 7,399 s each on 4 vCPUs (AMD EPYC, Intel Xeon).", "r²SCAN+rVV10 relaxation in VASP, 6 runs (98 to 101 atoms): 391 to 1,294 s each on 16 vCPUs (AMD EPYC, Intel Xeon).", "r²SCAN response to a field in VASP, 4 runs (98 to 101 atoms): 1,482 to 2,992 s each on 16 vCPUs (AMD EPYC, Intel Xeon).", "r²SCAN+rVV10 force constants in VASP, 4 runs (98 to 101 atoms): 663 to 1,148 s each on 16 vCPUs (AMD EPYC, Intel Xeon).", "r²SCAN+rVV10 elastic constants in VASP, 6 runs (98 to 101 atoms): 786 to 1,350 s each on 16 vCPUs (AMD EPYC, Intel Xeon).", "HSE06 levels in VASP, 4 runs (98 to 101 atoms): 282 to 394 s each on 16 vCPUs (AMD EPYC).", "r²SCAN optical spectrum in VASP, 4 runs (98 to 101 atoms): 513 to 799 s each on 16 vCPUs (AMD EPYC, Intel Xeon)."]}